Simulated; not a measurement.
{"formula": "CdSnAs2", "space_group": "I-42d", "property": "the elastic constants, and the bulk, shear and Young's moduli", "method": {"name": "small strains, starting from the crystal as relaxed in PBE", "program": "our DFT code", "run_in": "PBE", "as_run": ["Our DFT code strained the relaxed crystal, in PBE."], "in_general": "The cell is strained slightly along each independent direction, its atoms are relaxed, and the elastic constants are read from the stresses, in the ground state's own method and magnetic order. The moduli are Hill's means for a dense polycrystal at 0 K. They say how a perfect crystal gives at first, and nothing of when it yields or breaks. Our DFT code, VASP or ABINIT gives the forces and stresses, and our own scripts fit the constants to them. Outside our DFT code they also relax the atoms, and they correct VASP's stress for its cutoff."}, "notes": ["Our DFT code strained the relaxed crystal, in PBE."], "structure": {"cell": {"a": 6.215, "c": 12.184}, "sites": [["Cd", "4a", 0, 0, 0], ["Sn", "4b", 0, 0, 0.5], ["As", "8d", 0.2529, 0.25, 0.125]], "relaxed_in": "PBE", "starting_structure": "a calculated one from the Materials Project"}, "values": {"bulk_modulus_in_GPa": 47, "shear_modulus_in_GPa": 23, "Young's_modulus_in_GPa": 59}, "notes_on_the_results": {"notes": ["Elastic constants in GPa (atoms relaxed under strains of about 1%, x along a and y in the plane of a and b): C₁₁ = 67.3, C₁₂ = 37.2, C₁₃ = 37.5, C₃₃ = 65.9, C₄₄ = 31.0, C₆₆ = 30.3.", "A polycrystal, by Hill's mean: bulk modulus 47.2 GPa, shear modulus 22.9 GPa, Young's modulus 59.1 GPa, Poisson's ratio 0.29."]}, "run_times": {"this_calculation": ["Our DFT code, PBE relaxation in a fixed cell for the elastic constants, 4 runs (8 atoms, 11×11×11 k-mesh, 5 steps): 55 s to 1.9 min each on 16 vCPUs (AMD EPYC), summing to 5.8 min."]}}